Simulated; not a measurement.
{"formula": "In2Ti2O7", "space_group": "C2/m", "property": "vacancy", "of": {"defect": "Ti vacancy", "charge": 0}, "method": {"name": "r²SCAN supercell, relaxed in a fixed cell", "program": "dft", "known_error": "In 25 pure metals the vacancy's energy was 0.3 eV from the measured one on average and up to 1.1 eV off, and five vacancies other than O's in compounds with a gap were 0.2 to 1.1 eV too low; no alloy or metallic compound was checked, and of magnetic compounds only two oxides, whose O vacancies were 0.3 and 0.9 eV too high."}, "notes": ["It is in a supercell of 66 atoms that repeats every 10.4 Å.", "In the compound the chemical potential of Ti is at most its element's, and wherever it is lower, the vacancy costs less by as much.", "Only the neutral defect was calculated, though in a crystal with a gap a charged one may cost less.", "The remaining notes are on the crystal's structure and ground state.", "In a wide-gap oxide of Ti, V, Nb, Ta, Mo or W, the gap in r²SCAN is typically 0 to 15% below the measured edge of absorption, by our tests."], "caution": "Some of these results are doubtful; see the notes after them.", "structure": {"cell": {"a": 6.493, "b": 9.064, "c": 5.208, "beta": 100.72}, "sites": [["In", "4g", 0, 0.3117, 0], ["Ti", "4i", 0.2501, 0, 0.3994], ["O", "2c", 0, 0, 0.5], ["O", "4i", 0.429, 0, 0.7271], ["O", "8j", 0.2322, 0.1699, 0.2062]], "relaxed_in": "r²SCAN", "starting_structure": "a calculated one, made by putting other elements into a structure from the Materials Project or the Crystallography Open Database and relaxing it with the learned potential PET-OMat"}, "values": {"formation_energy_with_its_atom_put_in_its_element_eV": 13.78, "element_as": "ω-Ti (space group P6/mmm, lower in r²SCAN than its usual form)", "change_of_net_moment_muB": 0.0}, "ground_state": {"method": "r²SCAN", "program": "dft", "energy_above_hull_meV_per_atom": 33, "magnetic_order": "none"}, "notes_on_the_results": {"notes": ["With no atom moved, it would take 19.42 eV in a run without spin, and perhaps far less with spin.", "Relaxing moves the nearest atoms: 4 O by between 0.61 Å inwards and 0.19 Å outwards. That counts only the distance from the site, and the whole move is up to 1.93 Å. The distances that shorten by 0.4 Å or more, to under 3.6 Å, are 1 O–O from 2.80 to 1.41 Å, 1 O–O from 3.08 to 1.43 Å, 1 O–Ti from 4.34 to 3.04 Å, 1 In–O from 4.68 to 3.00 Å, 1 In–O from 3.93 to 3.41 Å, 1 O–O from 2.80 to 2.31 Å and 2 more, which may include new bonds.", "The crystal's gap in r²SCAN is 3.80 eV, and the vacancy leaves 4.0 electrons in it, about 0.5 eV above the valence band, and 2.0 electrons in it, about 1.3 eV above the valence band.", "A learned potential (PET-OMat) gave DFT its first guess. It also pushed the atoms around this vacancy to look for other minima, and the lowest that it reached in that way led DFT to a higher form. Ten further starting structures for DFT had a new bond or two between the vacancy's anions, or one anion moved into the empty site. One of the second kind gave the lowest form. Also relaxed: the same site from the undistorted crystal, 0.05 eV higher (its largest move is O's 1.63 Å, its shortest new contact is O–O at 1.43 Å and its highest filled level lies about 1.6 eV above the valence band); the same site from a pushed guess, 0.12 eV higher (its largest move is O's 1.78 Å, its shortest new contact is O–O at 1.42 Å and its highest filled level lies about 1.2 eV above the valence band); the same site from a starting structure with bonded anions, 0.95 eV higher (its largest move is O's 2.35 Å, its shortest new contact is O–O at 1.43 Å and its highest filled level lies about 1.5 eV above the valence band); the same site from a starting structure with an anion in the empty site, 0.98 eV higher; the same site from a starting structure with bonded anions, 1.28 eV higher; the same site from a starting structure with bonded anions, 1.41 eV higher; the same site from a starting structure with bonded anions, 1.92 eV higher; the same site from a starting structure with an anion in the empty site, 2.65 eV higher; the same site from a starting structure with bonded anions, 2.92 eV higher."]}, "run_times": {"this_property": ["The learned potential PET-OMat, relaxations of a supercell with a vacancy (65 atoms, 1 defect position): 74 s on 16 vCPUs (AMD EPYC).", "r²SCAN relaxation in a fixed cell, 13 runs (8 k-points): from 32 s (66 atoms, 5 steps) to 3.2 min (65 atoms, 17 steps) on 16 vCPUs, summing to 20 min.", "r²SCAN single point, 28 runs (65 atoms): from 19 s to 69 s (both of those: 8 k-points, spin-polarised) on 16 vCPUs, summing to 18 min.", "r²SCAN single point, 2 runs (11 atoms): 4 s (48 k-points) and 7 s (162 k-points) on 4 vCPUs (Intel Xeon 6975P-C).", "Together these used 11 vCPU-hours.", "Its runs, timed or not, include those on the perfect crystal, but not any shared ones behind its element's energy."]}}